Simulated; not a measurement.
{"formula": "NaCdZn2F7", "space_group": "Imma", "property": "electric field gradients and quadrupole couplings", "method": {"name": "r²SCAN", "program": "dft", "known_error": "In our tests on 74 crystals, 83 quadrupole couplings of various elements lay typically 10% from the measured ones, and within 25% four times in five, though small ones can be far off."}, "notes": ["The gradients are for atoms at rest. Vzz is the tensor's principal value of largest size. A coupling is the size of eQVzz/h, for the isotope's tabulated quadrupole moment Q (Stone, IAEA, INDC(NDS)-0833, 2021). A site's number counts its element's sites in the structure's order.", "The remaining notes are on the crystal's structure and ground state.", "The gap of a halide in r²SCAN is typically 25 to 35% too narrow, by our tests."], "caution": "Some of these results are doubtful; see the notes after them.", "values": {"sites": {"Na": {"Vzz_1e21_V_per_m2": -0.78, "asymmetry": 0.23, "Vzz_axis": "towards a neighbouring F", "isotope": "23Na", "quadrupole_coupling_size_MHz": 1.97, "highest_NQR_line_MHz": 0.992}, "Cd": {"Vzz_1e21_V_per_m2": -8.17, "asymmetry": 0.43}, "Zn1": {"Vzz_1e21_V_per_m2": 3.76, "asymmetry": 0.31, "isotope": "67Zn", "quadrupole_coupling_size_MHz": 11.1, "highest_NQR_line_MHz": 3.27}, "Zn2": {"Vzz_1e21_V_per_m2": 4.48, "asymmetry": 0.1, "isotope": "67Zn", "quadrupole_coupling_size_MHz": 13.2, "highest_NQR_line_MHz": 3.96}, "F1": {"Vzz_1e21_V_per_m2": 5.48, "asymmetry": 0.89}, "F2": {"Vzz_1e21_V_per_m2": 6.52, "asymmetry": 0.73}, "F3": {"Vzz_1e21_V_per_m2": -3.47, "asymmetry": 0.28}, "F4": {"Vzz_1e21_V_per_m2": -5.23, "asymmetry": 0.34}}}, "structure": {"cell": {"a": 7.209, "b": 7.341, "c": 10.315}, "sites": [["Na", "4c", 0.25, 0.25, 0.25], ["Cd", "4a", 0, 0, 0], ["Zn", "4b", 0, 0, 0.5], ["Zn", "4d", 0.25, 0.25, 0.75], ["F", "4e", 0, 0.25, 0.1158], ["F", "4e", 0, 0.25, 0.4234], ["F", "4e", 0, 0.25, 0.8361], ["F", "16j", 0.2159, 0.0442, 0.6227]], "relaxed_in": "r²SCAN", "starting_structure": "a calculated one from the Materials Project"}, "ground_state": {"method": "r²SCAN", "program": "dft", "energy_above_hull_meV_per_atom": 13, "magnetic_order": "none"}, "notes_on_the_results": {"notes": ["Where the asymmetry is near 1, Vzz's sign and axis say little."]}, "run_times": {"this_property": ["r²SCAN single point with electric field gradients (22 atoms, 5×5×5 k-mesh): 34 s on 4 vCPUs (Intel Xeon)."]}}